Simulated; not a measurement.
{"material": "amorphous SiO₂/largely crystalline HfO₂ with an oxide layer of 75% Ca and 25% W", "family": "dipole layers between amorphous silica and largely crystalline hafnia", "design": {"dopant": "W", "codopant": "Ca", "share": 75}, "added_cations_1e14_per_cm2": {"Ca": 5.44, "W": 1.81}, "method": "Learned potentials made this structure. NEP89 quenched the two films, and PET-MAD relaxed them, and then, with every mass set to 25 u, melted the middle of the stack at 5000 K, held it at 3200 K for 4.5 ps, cooled it to 1400 K in 9 ps and then to 100 K, and relaxed it. r²SCAN at 500 eV (PAW, Γ point, dipole correction) then relaxed it for up to 12 steps, towards 0.12 eV/Å. Atoms tagged 0 stayed where the potentials put them, and those tagged 2 moved as one body. The undoped stacks' and crystalline oxides' values were calculated beforehand in the DFT code, with the same PAW files. A threshold shift is the vacuum step of a blank, which is the same stack with a layer of HfO₂, less this stack's.", "check_against_measurements": "This method missed its check: for six elements, differences between mean shifts were 0.32 V off, where 0.25 was allowed and predicting no change gives 0.44. That supports a large change's direction, and not its size. The other quantities are unchecked. No measured shift was compared for Ca. No measured shift was compared for W.", "limits": "There is no silicon channel, gate metal or fixed charge, and the layer was put at the interface by hand. The potentials have no explicit long-range electrostatics. PET-MAD's energies favour large dipoles more than r²SCAN's do, so it probably exaggerates differences between layers. The slab's free faces can set its gap. The melt's height is fixed by an assumed volume for each oxide, which the added thickness mostly repeats.", "note": "This is one small glass. Its step scatters from glass to glass by 0.6 to 1.2 V, depending on the layer, so only the mean of many is a prediction. A state's shares are as the DFT code divides it among the atoms, and another division would give other shares.", "zero_of_the_shifts": "The blank only adds HfO₂ to HfO₂, which should shift nothing, yet its vacuum step lies 0.26 ± 0.05 V from that of the stack with no layer, for an unknown cause. So the zero of these shifts is unsure by about that much, and those from the blank were mostly more negative than the measured ones.", "threshold_shift_of_all_cells_V": {"mean": -0.67, "standard_error": 0.084, "cells": 128, "mean_from_the_stack_with_no_layer": -0.406}, "r2SCAN": {"vacuum_step_hafnia_less_silica_eV": -2.242, "slab_gap_eV": 2.517, "highest_filled_state_shares": {"O": 0.94, "Si": 0.04, "Hf": 0.0, "Ca": 0.02, "W": 0.0}, "lowest_empty_state_shares": {"O": 0.39, "Si": 0.01, "Hf": 0.02, "Ca": 0.01, "W": 0.57}, "threshold_shift_V": -0.144, "largest_force_left_eV_per_angstrom": 0.096, "dopants": {"Ca": {"effective_coordination_number": 5.25, "oxygen_bond_angstrom": 2.386, "share_of_its_oxygens_on_Si": 0.41, "share_of_its_oxygens_on_Hf": 0.69}, "W": {"effective_coordination_number": 4.68, "oxygen_bond_angstrom": 1.854, "share_of_its_oxygens_on_Si": 0.2, "share_of_its_oxygens_on_Hf": 0.5}}, "Si_O_Si_bridges": 42, "oxygens_on_one_Si": 12, "O_O_bonds": 0}, "structure_from_the_learned_potentials": {"cell_angstrom": [10.5, 10.5, 29.0], "elements": "O Si Si Si O O O Si O O O Si Si O Si O Si Si Si O Si O O Si O O O Si Si O O O O O Si O O Si O O Si O O O O Si O O Si O O O O Si O Si O O O Si Si O O Si O O O O O O O O Hf O O Hf O O O O Hf O O Hf Hf O Hf O O O Hf O Hf O O O O O Hf O Hf O O O Hf O O Hf O O Hf Hf O O Hf O O O O Hf Hf O O O O Hf O Hf O O Hf O O O Hf O O O Hf O Hf O O Hf O O O O O Ca O Ca O O O O O O Ca Ca Ca W Ca W", "tags": "11100011111001000110111001011001110001011000001100101011000001110010000121212211121221122211111221212111221211112122221122111122221211222222112111111111111111111111", "positions_angstrom": [[9.034, 1.79, 19.719], [7.787, 3.238, 11.624], [6.338, 7.464, 9.148], [1.159, 3.825, 5.972], [6.919, 7.622, 5.988], [6.469, 1.469, 6.21], [8.826, 3.58, 14.935], [10.217, 4.716, 11.584], [0.817, 6.501, 14.8], [8.896, 1.347, 16.978], [5.832, 0.766, 13.16], [8.874, 3.632, 6.298], [10.361, 4.846, 8.473], [8.556, 6.704, 17.568], [3.841, 4.795, 5.776], [1.033, 4.197, 7.559], [7.846, 0.888, 6.887], [7.113, 0.68, 9.932], [4.641, 9.928, 9.876], [4.77, 3.497, 5.377], [7.639, 5.858, 11.464], [9.983, 0.726, 10.431], [4.974, 0.043, 15.559], [8.081, 8.376, 6.872], [1.217, 0.791, 8.209], [8.597, 6.212, 14.977], [1.856, 8.238, 7.39], [3.411, 0.214, 15.886], [0.556, 10.439, 9.434], [8.982, 2.022, 6.591], [10.392, 9.069, 8.842], [9.614, 8.553, 15.843], [5.268, 8.476, 9.731], [9.283, 6.089, 11.619], [2.26, 1.358, 7.106], [3.602, 4.779, 7.375], [3.718, 9.927, 8.6], [0.329, 0.243, 11.821], [2.317, 4.683, 5.184], [7.51, 2.002, 10.697], [1.722, 1.872, 14.06], [7.567, 8.204, 8.431], [1.594, 2.268, 5.958], [10.159, 4.002, 5.346], [4.715, 6.122, 5.455], [6.066, 3.047, 6.26], [4.411, 10.072, 11.481], [5.504, 0.808, 9.62], [0.318, 7.854, 7.866], [0.245, 6.421, 8.639], [1.478, 10.075, 10.774], [8.157, 9.908, 6.331], [2.565, 3.269, 13.961], [4.162, 3.597, 8.318], [6.687, 3.264, 12.799], [5.888, 9.87, 12.277], [7.372, 3.883, 5.736], [3.384, 2.216, 7.919], [7.768, 0.681, 8.472], [3.17, 9.232, 7.223], [5.41, 7.195, 6.464], [4.125, 3.743, 9.899], [10.47, 4.325, 10.013], [6.201, 0.822, 14.791], [5.585, 6.609, 7.98], [2.811, 0.039, 6.33], [6.168, 2.404, 15.256], [9.612, 7.793, 6.745], [8.996, 4.578, 7.62], [4.389, 8.449, 6.532], [5.712, 3.369, 7.832], [7.103, 10.02, 11.084], [4.187, 0.04, 23.387], [3.065, 6.731, 18.719], [5.659, 0.041, 22.002], [2.166, 1.891, 18.574], [2.894, 8.797, 23.76], [8.18, 7.039, 21.808], [6.326, 0.222, 18.189], [6.186, 8.759, 20.275], [7.168, 4.406, 14.495], [8.183, 3.54, 21.809], [7.112, 5.864, 12.973], [4.187, 3.54, 23.39], [6.771, 5.293, 22.294], [3.842, 9.113, 19.288], [1.709, 5.276, 18.059], [5.654, 7.041, 22.0], [0.088, 1.79, 23.81], [0.088, 8.791, 23.813], [7.52, 1.855, 18.362], [0.681, 3.233, 18.176], [9.668, 3.786, 19.862], [5.969, 3.364, 18.272], [0.7, 5.205, 19.911], [2.934, 0.041, 21.802], [5.335, 8.789, 23.816], [1.122, 0.116, 18.276], [9.439, 3.54, 23.391], [1.038, 8.828, 20.158], [1.521, 5.295, 22.288], [7.5, 10.404, 15.072], [1.123, 1.761, 20.291], [3.849, 1.542, 19.67], [1.524, 1.792, 22.287], [0.403, 7.044, 21.998], [8.33, 5.254, 19.857], [6.774, 1.79, 22.296], [9.002, 9.318, 19.053], [3.231, 1.546, 16.842], [5.225, 10.499, 19.813], [7.002, 5.32, 18.18], [5.659, 3.541, 22.003], [5.556, 5.295, 20.022], [1.523, 8.793, 22.286], [0.408, 0.042, 21.997], [0.086, 5.292, 23.813], [5.332, 5.292, 23.816], [0.958, 4.907, 12.599], [4.792, 3.366, 19.912], [9.437, 7.041, 23.39], [8.185, 0.034, 21.81], [3.222, 3.849, 18.644], [2.652, 0.606, 14.481], [6.012, 7.104, 18.183], [10.28, 0.037, 19.826], [2.932, 3.543, 21.806], [9.442, 0.038, 23.389], [8.146, 5.293, 23.764], [8.148, 1.793, 23.765], [2.087, 8.668, 18.307], [2.892, 5.297, 23.759], [0.596, 2.014, 15.229], [6.33, 1.842, 20.25], [6.773, 8.791, 22.293], [2.928, 7.05, 21.804], [0.407, 3.543, 21.998], [2.896, 1.794, 23.759], [4.184, 7.042, 23.388], [5.336, 1.79, 23.816], [4.822, 7.251, 19.717], [0.77, 7.211, 17.688], [8.146, 8.79, 23.766], [9.861, 3.063, 16.492], [2.813, 9.393, 16.582], [2.529, 4.883, 16.056], [6.359, 5.007, 16.225], [6.974, 6.907, 10.494], [8.521, 3.709, 17.995], [9.66, 7.211, 19.781], [0.007, 5.067, 16.738], [4.775, 2.477, 11.494], [9.979, 9.888, 12.874], [6.227, 8.6, 13.104], [3.357, 6.014, 13.659], [9.303, 3.465, 12.149], [1.061, 1.486, 12.624], [7.449, 4.481, 10.646], [8.295, 8.161, 13.436], [4.483, 3.509, 16.409], [9.68, 0.169, 15.055], [9.798, 6.769, 16.157], [7.506, 8.936, 17.364], [2.002, 5.197, 14.243]]}, "structure_after_r2SCAN": {"cell_angstrom": [10.5, 10.5, 29.0], "elements": "O Si Si Si O O O Si O O O Si Si O Si O Si Si Si O Si O O Si O O O Si Si O O O O O Si O O Si O O Si O O O O Si O O Si O O O O Si O Si O O O Si Si O O Si O O O O O O O O Hf O O Hf O O O O Hf O O Hf Hf O Hf O O O Hf O Hf O O O O O Hf O Hf O O O Hf O O Hf O O Hf Hf O O Hf O O O O Hf Hf O O O O Hf O Hf O O Hf O O O Hf O O O Hf O Hf O O Hf O O O O O Ca O Ca O O O O O O Ca Ca Ca W Ca W", "tags": "11100011111001000110111001011001110001011000001100101011000001110010000121212211121221122211111221212111221211112122221122111122221211222222112111111111111111111111", "positions_angstrom": [[9.083, 1.895, 19.493], [7.773, 3.234, 11.553], [6.329, 7.473, 9.128], [1.159, 3.825, 5.972], [6.919, 7.622, 5.988], [6.469, 1.469, 6.21], [8.91, 3.553, 14.753], [10.216, 4.712, 11.538], [0.994, 6.651, 14.597], [9.065, 1.418, 16.819], [5.954, 0.763, 13.101], [8.874, 3.632, 6.298], [10.361, 4.846, 8.473], [8.648, 6.765, 17.278], [3.841, 4.795, 5.776], [1.033, 4.197, 7.559], [7.846, 0.888, 6.887], [7.103, 0.662, 9.916], [4.628, 9.914, 9.888], [4.77, 3.497, 5.377], [7.65, 5.838, 11.369], [10.033, 0.759, 10.394], [5.069, -0.008, 15.44], [8.081, 8.376, 6.872], [1.217, 0.791, 8.209], [8.785, 6.195, 14.702], [1.856, 8.238, 7.39], [3.502, 0.249, 15.673], [0.571, 10.432, 9.406], [8.982, 2.022, 6.591], [10.392, 9.069, 8.842], [9.722, 8.59, 15.542], [5.259, 8.47, 9.72], [9.293, 6.094, 11.54], [2.26, 1.358, 7.106], [3.602, 4.779, 7.375], [3.718, 9.927, 8.6], [0.416, 0.304, 11.748], [2.317, 4.683, 5.184], [7.564, 1.951, 10.694], [1.871, 1.963, 13.892], [7.567, 8.204, 8.431], [1.594, 2.268, 5.958], [10.159, 4.002, 5.346], [4.715, 6.122, 5.455], [6.066, 3.047, 6.26], [4.455, 10.018, 11.508], [5.489, 0.807, 9.656], [0.318, 7.854, 7.866], [0.245, 6.421, 8.639], [1.534, 10.082, 10.722], [8.157, 9.908, 6.331], [2.733, 3.346, 13.772], [4.162, 3.597, 8.318], [6.654, 3.285, 12.714], [5.957, 9.842, 12.256], [7.372, 3.883, 5.736], [3.384, 2.216, 7.919], [7.768, 0.681, 8.472], [3.17, 9.232, 7.223], [5.41, 7.195, 6.464], [4.122, 3.741, 9.899], [10.489, 4.294, 9.992], [6.305, 0.813, 14.726], [5.585, 6.609, 7.98], [2.811, 0.039, 6.33], [6.28, 2.378, 15.223], [9.612, 7.793, 6.745], [8.996, 4.578, 7.62], [4.389, 8.449, 6.532], [5.712, 3.369, 7.832], [7.137, 9.974, 11.034], [4.161, 0.148, 23.124], [3.154, 6.831, 18.462], [5.633, 0.149, 21.739], [2.255, 1.978, 18.348], [2.868, 8.905, 23.496], [8.153, 7.147, 21.545], [6.412, 0.328, 17.935], [6.233, 8.871, 20.012], [7.272, 4.439, 14.343], [8.156, 3.648, 21.546], [7.112, 5.859, 12.866], [4.161, 3.648, 23.127], [6.745, 5.401, 22.03], [3.912, 9.224, 18.993], [1.816, 5.367, 17.82], [5.628, 7.149, 21.737], [0.062, 1.898, 23.547], [0.061, 8.899, 23.549], [7.599, 1.958, 18.096], [0.784, 3.347, 17.972], [9.79, 3.862, 19.614], [6.058, 3.474, 18.037], [0.827, 5.303, 19.695], [2.907, 0.149, 21.538], [5.309, 8.897, 23.552], [1.203, 0.217, 18.026], [9.413, 3.648, 23.127], [1.068, 8.933, 19.894], [1.494, 5.403, 22.025], [7.606, 10.422, 15.044], [1.148, 1.872, 20.028], [3.908, 1.654, 19.47], [1.498, 1.9, 22.024], [0.377, 7.151, 21.734], [8.486, 5.356, 19.587], [6.748, 1.898, 22.032], [9.059, 9.418, 18.761], [3.34, 1.569, 16.647], [5.294, 10.605, 19.532], [7.113, 5.41, 17.946], [5.633, 3.649, 21.74], [5.678, 5.404, 19.796], [1.497, 8.901, 22.022], [0.382, 0.15, 21.733], [0.059, 5.4, 23.549], [5.306, 5.4, 23.553], [0.973, 4.902, 12.532], [4.875, 3.472, 19.651], [9.411, 7.149, 23.126], [8.159, 0.142, 21.546], [3.324, 3.939, 18.376], [2.845, 0.712, 14.242], [6.104, 7.195, 17.93], [10.321, 0.141, 19.535], [2.905, 3.651, 21.542], [9.416, 0.146, 23.126], [8.119, 5.401, 23.5], [8.122, 1.901, 23.501], [2.15, 8.757, 18.06], [2.865, 5.404, 23.496], [0.781, 2.083, 15.09], [6.39, 1.944, 19.982], [6.746, 8.899, 22.03], [2.901, 7.158, 21.54], [0.38, 3.651, 21.734], [2.869, 1.901, 23.495], [4.158, 7.15, 23.125], [5.309, 1.898, 23.552], [4.906, 7.354, 19.44], [0.836, 7.286, 17.456], [8.119, 8.898, 23.503], [9.988, 3.132, 16.285], [2.805, 9.446, 16.303], [2.684, 4.992, 15.845], [6.442, 5.084, 16.017], [6.976, 6.915, 10.461], [8.61, 3.8, 17.736], [9.736, 7.314, 19.499], [0.155, 5.123, 16.457], [4.708, 2.494, 11.514], [10.081, 9.949, 12.805], [6.365, 8.6, 13.095], [3.455, 6.076, 13.374], [9.274, 3.495, 12.116], [1.148, 1.582, 12.489], [7.471, 4.464, 10.549], [8.478, 8.179, 13.164], [4.565, 3.573, 16.197], [9.785, 0.242, 14.926], [9.924, 6.829, 15.902], [7.533, 9.02, 17.042], [2.123, 5.296, 14.052]]}, "run_times": ["melt and quench of 2 cells with the learned potential PET-MAD, 64 runs (164 atoms): 2,000 to 4,723 s each on 4 vCPUs (AMD EPYC, Intel Xeon).", "r²SCAN relaxation, 128 runs (164 atoms): 108 to 701 s each on 16 vCPUs (AMD EPYC, Intel Xeon).", "HSE06 single point, 4 runs (164 atoms): 412 to 460 s each on 16 vCPUs (AMD EPYC)."]}